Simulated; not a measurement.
{"formula": "CaSnSiO5", "space_group": "C2/c", "property": "the thermal expansion, the Grüneisen parameter, and the volume and bulk modulus when warm", "method": {"name": "quasi-harmonic phonons, starting from the crystal as relaxed in r²SCAN", "program": "The DFT code; the learned potential PET-OMAD; the learned potential PET-MAD; the learned potential PET-OMat", "settings": {"functional": "r2SCAN", "axes": false}, "run_in": "r²SCAN", "by_quantity": ["bulk modulus: r²SCAN, Reuss's bound at 300 K", "Grüneisen parameter: r²SCAN, quasi-harmonic to first order, at 300 K", "heat capacity: r²SCAN, quasi-harmonic to first order, at constant pressure, with the electrons' part, if any, at 300 K", "linear thermal expansion: r²SCAN, quasi-harmonic to first order, at 300 K; a mean over directions", "mean linear thermal expansion: r²SCAN, quasi-harmonic to first order; a mean over directions"], "in_general": "Phonons at a few wavevectors are calculated with the crystal pulled and pushed, after relaxing it in the chosen functional. Grüneisen's relation gives the expansion, at the volume of 0 K. Further anharmonicity and magnetic disorder are left out. For 50 simple crystals at 300 K, PBEsol and r²SCAN were typically 5–10% off measurement, and one time in ten a quarter off (Adachi, 2009; Corruccini and Gniewek, 1961; others). The DFT code gives the forces and stresses. Our own scripts take the compliance and the phonons by finite differences, and sum over the modes. Learned potentials, on structures that they relaxed, usually guide the choice of wavevectors and swelling.", "caveats": ["Learned potentials only chose its wavevectors and screened its stability.", "This first-order formula was chosen here over the full quasi-harmonic one because it matched measured expansions better, and this crystal may have been among those compared."]}, "caution": "Some of these results are doubtful; see the notes after them.", "structure": {"cell": {"a": 6.696, "b": 8.902, "c": 7.172, "beta": 113.5}, "sites": [["Ca", "4e", 0, 0.3369, 0.25], ["Sn", "4a", 0, 0, 0], ["Si", "4e", 0, 0.6813, 0.25], ["O", "4e", 0, 0.0876, 0.25], ["O", "8f", 0.1093, 0.2131, 0.628], ["O", "8f", 0.1752, 0.4334, 0.9123]], "relaxed_in": "r²SCAN", "starting_structure": "a measured one from the Crystallography Open Database"}, "values": {"mean_linear_thermal_expansion_at_300_K_by_r²SCAN_in_10⁻⁶/K": 4.3, "mean_linear_thermal_expansion_from_300_to_1000_K_by_r²SCAN_in_10⁻⁶/K": 5.6, "mean_Grüneisen_parameter_at_300_K_by_r²SCAN": 0.63, "thermal_pressure_coefficient_at_300_K_by_r²SCAN_in_MPa/K": 1.5, "Reuss_bulk_modulus_at_300_K_by_r²SCAN_in_GPa": "116.3 (and 120.2 at 0 K without vibrations)", "heat_capacity_at_constant_pressure_at_300_K_by_r²SCAN_in_J/(K·mol_of_atoms)": 17.7, "volume_at_300_K_with_vibrations_by_r²SCAN_in_Å³_per_atom": "12.36 (and 12.25 without them)", "mean_linear_thermal_expansion_at_300_K_in_the_full_quasi-harmonic_approximation_by_r²SCAN_in_10⁻⁶/K": 4.4, "share_of_the_positive_part_of_the_expansion_at_300_K_that_modes_with_a_negative_Grüneisen_parameter_cancel_by_r²SCAN_in_%": 22}, "notes_on_the_results": {"notes": ["Thermal expansion, quasi-harmonic to first order, in the DFT code with r²SCAN. The phonons are frozen waves at 3 special wavevectors, in supercells of up to 64 atoms, with the crystal pulled and pushed by up to 0.8%. As a check, a set that samples the zone more coarsely (one special wavevector, in a supercell of 64 atoms) gives a mean coefficient of 3.9 × 10⁻⁶/K and a mean Grüneisen parameter of 0.58. Both sets were chosen by the learned potentials PET-MAD and PET-OMat, which give 6.2 and 4.6 × 10⁻⁶/K for the mean coefficient, on structures that the potentials relaxed and DFT didn't.", "At 300 K the mean linear coefficient is 4.3 × 10⁻⁶/K. The mean coefficient is 3.0 at 200 K, 5.0 at 400 K, 5.4 at 500 K, 5.9 at 700 K, 6.2 at 1000 K and 6.3 at 1300 K, and averages 5.6 from 300 to 1000 K. The modes and the stiffness are kept as at 0 K, so a real crystal's coefficient usually rises further when hot. At 100 K these wavevectors give 0.8, which may be far off, since they stand poorly for the lowest modes.", "At 300 K the coefficient is the mean Grüneisen parameter, 0.63, times the heat capacity, 2.37 J/(K cm³), over three times the bulk modulus, 117.0 GPa by Reuss's bound, all at the volume that zero-point motion gives at 0 K. The first two multiply to the thermal pressure coefficient, by which the pressure rises at fixed volume: 1.50 MPa/K. The full quasi-harmonic approximation, which lets the crystal soften as it swells and here, as a simplification, takes each frequency as a straight line in the strain, gives 4.4 × 10⁻⁶/K, and in insulators tends to overshoot.", "The lowest third of the modes, at 160 cm⁻¹ on average and with 39% of their kinetic energy on O, have a Grüneisen parameter of 0.34, and add 1.0 × 10⁻⁶/K to the mean coefficient. For the middle third (359 cm⁻¹, 72% on O) those are 0.93 and 2.3, and for the highest (751 cm⁻¹, 76% on O) 0.74 and 0.9. In the coarser set of wavevectors the parameters differ from these by up to 0.09, and the frequencies by up to 1%.", "Modes with a negative Grüneisen parameter, which stiffen as the crystal swells, take 1.2 × 10⁻⁶/K from the mean coefficient, which is 22% of what the rest adds. In the coarser set that share is 29%. They lie at 39 cm⁻¹ on average, with 84% of their kinetic energy on Ca.", "Zero-point motion changes the static crystal's volume by +0.68%, and warming to 300 K by a further +0.17%, which makes 12.36 Å³ per atom. That takes the bulk modulus from the static crystal's 120.2 GPa to 116.3. The heat capacity at 300 K is 17.6 J/(K·mol of atoms) at constant volume, and 17.7 at constant pressure.", "The calculated modes' frequencies follow, in cm⁻¹ at the volume of 0 K, with each one's Grüneisen parameter under an even pressure in brackets. At q = (0, 0, 1/4), which stands for 25.0% of the zone: 35 (−3.70), 41 (1.26), 49 (0.42), 74 (0.38), 93 (0.49), 125 (0.54), 127 (0.12), 156 (0.20), 177 (1.49), 180 (0.87), 203 (2.05), 213 (1.55), 225 (0.55), 232 (0.91), 250 (1.27), 251 (0.59), 273 (0.97), 276 (0.85), 292 (1.54), 300 (0.96), 311 (0.82), 315 (0.90), 319 (0.82), 329 (0.63), 341 (0.96), 342 (0.68), 368 (0.79), 407 (0.85), 440 (1.02), 451 (0.88), 498 (0.70), 516 (0.40), 521 (0.81), 536 (0.48), 544 (0.77), 548 (0.59), 559 (0.96), 566 (0.61), 740 (1.32), 801 (1.19), 853 (0.69), 859 (0.77), 861 (0.71), 866 (0.81), 896 (0.46), 906 (0.49), 958 (0.74), 975 (0.71). At q = (1/2, 1/2, −1/4), which stands for 50.0% of the zone: 34 (−6.70), 56 (−1.24), 99 (0.82), 106 (0.29), 120 (1.51), 139 (0.74), 157 (0.32), 178 (0.85), 186 (0.56), 188 (1.26), 196 (0.96), 198 (0.98), 211 (1.21), 229 (1.23), 235 (0.62), 243 (1.18), 255 (0.80), 263 (0.64), 280 (1.39), 285 (1.33), 297 (1.19), 325 (0.95), 332 (0.83), 338 (0.57), 346 (0.99), 355 (0.85), 370 (0.80), 375 (0.84), 455 (1.01), 467 (0.88), 488 (0.58), 508 (0.57), 531 (0.83), 536 (0.53), 549 (0.43), 553 (0.63), 562 (0.76), 586 (0.82), 748 (1.29), 780 (1.32), 852 (0.75), 859 (0.65), 871 (0.65), 883 (0.55), 894 (0.90), 909 (0.56), 924 (0.72), 990 (0.52). At q = (0, 1, 1/4), which stands for 25.0% of the zone: 44 (1.14), 47 (−4.49), 108 (1.22), 127 (0.20), 132 (0.38), 150 (−0.03), 152 (1.24), 169 (0.22), 173 (0.25), 196 (0.89), 200 (0.62), 214 (0.26), 216 (0.60), 236 (1.05), 255 (0.60), 255 (1.62), 264 (1.89), 277 (1.04), 280 (1.27), 283 (0.52), 289 (1.01), 299 (1.42), 316 (1.20), 340 (0.86), 342 (0.74), 355 (1.04), 365 (1.00), 372 (1.06), 479 (0.65), 486 (1.02), 494 (0.65), 501 (0.70), 519 (0.75), 528 (0.71), 549 (0.51), 556 (0.56), 566 (0.53), 575 (0.72), 735 (1.28), 779 (1.35), 860 (0.77), 860 (0.56), 864 (0.78), 877 (0.84), 898 (0.63), 915 (0.57), 943 (0.58), 984 (0.58). Here q is in the reciprocal axes of the conventional cell.", "In DFT the crystal is stable at the wavevectors that were calculated, near the volume that zero-point motion gives it. It is stable throughout the zone in the learned potentials PET-MAD and PET-OMat, on structures that the potentials relaxed and DFT didn't. But in the learned potential PET-OMAD, which relaxes the structure in place of DFT, the crystal has an imaginary mode of 37i cm⁻¹ at rest or under a slight strain. None of the distortions that DFT tried, frozen in with nothing relaxed, lowers its energy noticeably. If it has a very soft mode after all, DFT's wavevectors miss what that adds. Left out are defects, melting and other changes of phase, and any anharmonicity beyond the modes' shift with strain."], "on_the_method": {"caveats": ["The modes and the stiffness are kept as at 0 K, so a real crystal's coefficient usually rises further when hot. At 100 K these wavevectors give 0.8, which may be far off, since they stand poorly for the lowest modes.", "In DFT the crystal is stable at the wavevectors that were calculated, near the volume that zero-point motion gives it. It is stable throughout the zone in the learned potentials PET-MAD and PET-OMat, on structures that the potentials relaxed and DFT didn't. But in the learned potential PET-OMAD, which relaxes the structure in place of DFT, the crystal has an imaginary mode of 37i cm⁻¹ at rest or under a slight strain."]}}, "run_times": {"this_calculation": ["The learned potential PET-OMAD, relaxation, and quasi-harmonic phonons in supercells (16-atom unit cell): 2.2 min on 4 vCPUs (AMD EPYC).", "The learned potential PET-MAD, relaxation, and quasi-harmonic phonons in supercells (16-atom unit cell): 3.0 min on 4 vCPUs (AMD EPYC).", "The learned potential PET-OMat, relaxation, and quasi-harmonic phonons in supercells (16-atom unit cell): 2.3 min on 4 vCPUs (AMD EPYC).", "The learned potential PET-MAD, search for soft phonons and shears in small supercells, with nothing relaxed (16-atom unit cell, 6 irreducible q-points): 58 s on 4 vCPUs (AMD EPYC).", "The learned potential PET-OMat, search for soft phonons and shears in small supercells, with nothing relaxed (16-atom unit cell, 6 irreducible q-points): 45 s on 4 vCPUs (AMD EPYC).", "r²SCAN single point, 107 runs: from 8 s (16 atoms, 245 k-points) to 89 s (64 atoms, 16 k-points) on 16 vCPUs, summing to 49 min.", "r²SCAN single point, 30 runs (16 atoms, 120 k-points): 8 to 14 s each on 4 vCPUs (AMD EPYC), summing to 5.0 min.", "Together these used 14 vCPU-hours."]}}